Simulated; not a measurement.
{"material": "amorphous Sr₀.₈Nb₀.₂O₁.₃ on GaN", "family": "amorphous insulators on GaN and silicon carbide", "design": {"channel": "GaN", "host": "Sr", "guest": "Nb", "share": 0.2, "nitrogen": 0}, "what": "one cell of amorphous Sr₀.₈Nb₀.₂O₁.₃", "formula": "Nb8Sr32O52", "method": "Quenched from the melt with the learned potential PET-MAD, which also gave the vibrations, and relaxed with its cell in r²SCAN (our DFT code). The gap with vibrations is from one snapshot, so its difference from the gap at rest is noisy. A gap is at Γ. It passes over one filled level for every 20 anions, and up to as many empty ones that are spread over fewer than ten atoms. Our DFT code is version 0.2.0, and VASP is version 6.6.1, in our patched build r10. PET-MAD gives forces in two ways, as the gradient of its energy and by a quicker direct prediction, which needn't agree with it. This cell was quenched with the gradient, and the glasses in the method's own check against measurements with the direct forces. The optical permittivity is from r²SCAN in VASP.", "check_against_measurements": {"summary": "Barriers for holes were compared with 18 photoemission values from three groups, mostly of simple oxides on GaN. A change of insulator within one group's values was 0.63 eV off, against 1.03 eV for predicting no change, but among the metal oxides alone it was hardly better than predicting no change. Barriers for electrons failed the same check (1.6 eV off, no better than no change), and oxynitrides, the interface's own dipole and the other properties are unchecked.", "properties": {"barrier for holes": {"bar": "missed, with an error in a change of 0.63 eV, where 0.5 was allowed and predicting no change gives 1.03", "least_change_taken_as_resolved": "0.65 eV"}}, "failed": {"barrier for electrons": "an error in a change of 1.63 eV, against a bar of 0.50 and 1.60 for predicting no change"}}, "known_limit": "Against 12 measured cases on GaN and SiC, ten of this method's conduction edges were within about 0.8 eV, as often high as low. MgO's was about 3 eV too low, and that of an oxide of Al and Ti 1.5 eV too high. So a change in the barrier for electrons between insulators was no better than predicting none.", "caveats": ["By our own rule, a cell is partly crystallised if its cations' strongest Bragg peak is over half a perfect crystal's. Glassy ones have 0.15 to 0.4 of it, and some lie between.", "The hybrid's gaps of these glasses can miss those of real films by about 2 eV either way. Silica's is 9.9 eV against a measured 8.9 (Afanas'ev and Stesmans, 2000), and MgO's barriers on GaN are 2.3 eV for holes and 0.1 for electrons, against a measured 1.2 and 2.8 (Supardan and colleagues, 2019)."], "quench_ps": 14.1, "partly_crystallised": false, "density_g_cm3": 4.328, "optical_permittivity_zz": 3.292, "gap_ev": {"r2scan": 3.181, "hse06": 4.119, "dielectric_dependent_pbe0": 5.302, "dielectric_dependent_pbe0_with_vibrations": 4.965}, "cations": {"Nb": {"anions_around": 4.75, "median_bond_angstrom": 1.931}, "Sr": {"anions_around": 5.719, "median_bond_angstrom": 2.52}}, "largest_force_left_ev_angstrom": 0.015, "structure_from_learned_potential": {"lattice_angstrom": [[11.864, 0.0, 0.0], [0.0, 11.864, 0.0], [0.0, 0.0, 11.864]], "sites_fractional": [["O", 0.2744, 0.2036, 0.9295], ["Nb", 0.0966, 0.8596, 0.9862], ["O", 0.5069, 0.6721, 0.4113], ["O", 0.2527, 0.4085, 0.9944], ["O", 0.5184, 0.0254, 0.1184], ["O", 0.2248, 0.3969, 0.7125], ["O", 0.9189, 0.7614, 0.2536], ["Sr", 0.9324, 0.9121, 0.3975], ["Sr", 0.3324, 0.3155, 0.552], ["Sr", 0.1048, 0.2989, 0.8469], ["O", 0.5564, 0.0305, 0.6172], ["O", 0.7351, 0.0323, 0.0404], ["Sr", 0.1418, 0.8175, 0.7043], ["Nb", 0.5258, 0.5209, 0.4516], ["Sr", 0.65, 0.4827, 0.7157], ["O", 0.5873, 0.6734, 0.6738], ["O", 0.9498, 0.9228, 0.6838], ["Sr", 0.3037, 0.7516, 0.4315], ["O", 0.5308, 0.345, 0.1336], ["Sr", 0.1523, 0.5772, 0.9409], ["Sr", 0.0579, 0.2176, 0.3924], ["O", 0.4274, 0.2002, 0.6914], ["O", 0.7259, 0.9018, 0.4347], ["O", 0.2659, 0.3476, 0.2062], ["O", 0.6171, 0.1761, 0.3581], ["Sr", 0.2076, 0.0034, 0.2771], ["O", 0.4346, 0.4328, 0.3612], ["O", 0.8335, 0.4235, 0.6693], ["Sr", 0.6093, 0.1908, 0.026], ["O", 0.1549, 0.0381, 0.6332], ["Sr", 0.9386, 0.4202, 0.1284], ["Sr", 0.5849, 0.704, 0.8712], ["Sr", 0.8199, 0.2914, 0.8234], ["O", 0.6787, 0.4979, 0.4221], ["O", 0.4834, 0.4653, 0.5932], ["O", 0.9796, 0.9578, 0.0088], ["Sr", 0.3475, 0.0142, 0.9704], ["O", 0.1128, 0.3968, 0.5084], ["Nb", 0.0055, 0.0648, 0.6592], ["O", 0.7175, 0.8333, 0.9428], ["O", 0.6387, 0.8262, 0.1774], ["Nb", 0.1551, 0.5157, 0.6191], ["O", 0.9733, 0.1514, 0.7881], ["O", 0.2738, 0.5653, 0.5271], ["Sr", 0.3869, 0.8006, 0.1707], ["O", 0.5378, 0.0521, 0.8738], ["Sr", 0.9138, 0.5856, 0.7744], ["O", 0.0674, 0.7086, 0.0852], ["O", 0.9036, 0.3271, 0.3145], ["O", 0.0232, 0.754, 0.882], ["O", 0.2147, 0.8847, 0.0988], ["Sr", 0.3957, 0.487, 0.1155], ["Sr", 0.5728, 0.8289, 0.5591], ["O", 0.3423, 0.8197, 0.6159], ["O", 0.39, 0.914, 0.3493], ["O", 0.7463, 0.5813, 0.8811], ["O", 0.4841, 0.8393, 0.9916], ["Sr", 0.3895, 0.635, 0.6967], ["Sr", 0.727, 0.1019, 0.5151], ["O", 0.191, 0.6194, 0.7453], ["O", 0.7703, 0.5557, 0.1577], ["Sr", 0.424, 0.2246, 0.2776], ["Sr", 0.8507, 0.7053, 0.0377], ["Sr", 0.2141, 0.4788, 0.3426], ["O", 0.2906, 0.1312, 0.1417], ["Nb", 0.0721, 0.705, 0.2483], ["Sr", 0.9108, 0.1204, 0.1263], ["O", 0.0345, 0.5616, 0.2962], ["Nb", 0.6186, 0.9142, 0.0485], ["O", 0.1177, 0.8118, 0.3608], ["Sr", 0.5796, 0.9825, 0.3116], ["Nb", 0.2243, 0.2606, 0.0758], ["Sr", 0.6636, 0.4612, 0.0156], ["O", 0.9971, 0.4593, 0.9103], ["Sr", 0.9066, 0.4593, 0.4788], ["O", 0.1895, 0.9153, 0.8735], ["O", 0.6006, 0.2858, 0.8264], ["O", 0.731, 0.1251, 0.728], ["O", 0.4727, 0.5345, 0.9147], ["O", 0.789, 0.2949, 0.0503], ["Sr", 0.7284, 0.6891, 0.3036], ["O", 0.2486, 0.6537, 0.2385], ["O", 0.278, 0.1694, 0.4227], ["O", 0.0685, 0.2509, 0.0697], ["Sr", 0.7036, 0.3392, 0.2725], ["Sr", 0.8297, 0.9761, 0.859], ["Nb", 0.5672, 0.1345, 0.7462], ["O", 0.0208, 0.5958, 0.5933], ["Sr", 0.3505, 0.0271, 0.5611], ["O", 0.0119, 0.0546, 0.2871], ["O", 0.9373, 0.1144, 0.5273], ["Sr", 0.3928, 0.3539, 0.8432]]}, "structure_after_r2scan": {"lattice_angstrom": [[11.626, -0.126, 0.065], [-0.126, 11.992, -0.094], [0.065, -0.094, 12.054]], "sites_fractional": [["O", 0.2812, 0.2035, 0.9324], ["Nb", 0.0973, 0.8536, 0.9894], ["O", 0.5085, 0.6724, 0.4194], ["O", 0.2504, 0.4072, 0.9942], ["O", 0.5162, 0.0201, 0.1208], ["O", 0.2229, 0.399, 0.7106], ["O", 0.9186, 0.7617, 0.2454], ["Sr", 0.9294, 0.9146, 0.3897], ["Sr", 0.3322, 0.3154, 0.5522], ["Sr", 0.1098, 0.2957, 0.8484], ["O", 0.5556, 0.0326, 0.6197], ["O", 0.7344, 0.0316, 0.041], ["Sr", 0.1413, 0.8176, 0.7084], ["Nb", 0.5262, 0.5224, 0.4518], ["Sr", 0.6485, 0.4852, 0.7178], ["O", 0.593, 0.679, 0.68], ["O", 0.9444, 0.9206, 0.6902], ["Sr", 0.3026, 0.7534, 0.4312], ["O", 0.5253, 0.3431, 0.1309], ["Sr", 0.1555, 0.5743, 0.9351], ["Sr", 0.0554, 0.2184, 0.3932], ["O", 0.4341, 0.2098, 0.6872], ["O", 0.7237, 0.9125, 0.4346], ["O", 0.2577, 0.3504, 0.2051], ["O", 0.614, 0.1801, 0.3572], ["Sr", 0.2074, 0.0062, 0.2775], ["O", 0.4327, 0.4334, 0.3628], ["O", 0.8308, 0.423, 0.6676], ["Sr", 0.6063, 0.1872, 0.0268], ["O", 0.1562, 0.0284, 0.6363], ["Sr", 0.9412, 0.4173, 0.1272], ["Sr", 0.5852, 0.7004, 0.8756], ["Sr", 0.824, 0.2948, 0.8202], ["O", 0.681, 0.5007, 0.4169], ["O", 0.4859, 0.4689, 0.5918], ["O", 0.9824, 0.9552, 0.0073], ["Sr", 0.3486, 0.0139, 0.9754], ["O", 0.1133, 0.3967, 0.5075], ["Nb", 0.0045, 0.0591, 0.6586], ["O", 0.7214, 0.8306, 0.9496], ["O", 0.633, 0.8241, 0.1813], ["Nb", 0.1548, 0.5147, 0.6176], ["O", 0.9761, 0.1503, 0.7836], ["O", 0.2746, 0.5685, 0.526], ["Sr", 0.3859, 0.8047, 0.1727], ["O", 0.5332, 0.0576, 0.8704], ["Sr", 0.9173, 0.583, 0.7751], ["O", 0.0733, 0.7032, 0.0835], ["O", 0.9051, 0.3295, 0.3137], ["O", 0.0206, 0.748, 0.8862], ["O", 0.2121, 0.8849, 0.104], ["Sr", 0.3935, 0.4879, 0.1159], ["Sr", 0.5789, 0.8328, 0.5641], ["O", 0.3438, 0.8217, 0.6125], ["O", 0.3868, 0.9171, 0.3523], ["O", 0.7473, 0.5797, 0.8821], ["O", 0.4841, 0.8385, 0.9922], ["Sr", 0.3904, 0.6437, 0.6882], ["Sr", 0.726, 0.1092, 0.514], ["O", 0.1902, 0.6196, 0.7429], ["O", 0.7674, 0.5518, 0.1543], ["Sr", 0.4196, 0.2303, 0.2786], ["Sr", 0.8523, 0.6992, 0.0349], ["Sr", 0.2115, 0.4814, 0.3432], ["O", 0.2878, 0.1347, 0.1427], ["Nb", 0.0739, 0.7055, 0.246], ["Sr", 0.9116, 0.1184, 0.1254], ["O", 0.0314, 0.5669, 0.2991], ["Nb", 0.6199, 0.9099, 0.0537], ["O", 0.1175, 0.8137, 0.3563], ["Sr", 0.5785, 0.9865, 0.3124], ["Nb", 0.2242, 0.2604, 0.0748], ["Sr", 0.6631, 0.4541, 0.0111], ["O", 0.9958, 0.4529, 0.9047], ["Sr", 0.9029, 0.4599, 0.4775], ["O", 0.1987, 0.9013, 0.8796], ["O", 0.6042, 0.2887, 0.8328], ["O", 0.7328, 0.1313, 0.7253], ["O", 0.4749, 0.5321, 0.9233], ["O", 0.7879, 0.2926, 0.0573], ["Sr", 0.7279, 0.6849, 0.2974], ["O", 0.2507, 0.6543, 0.2391], ["O", 0.2752, 0.1694, 0.4231], ["O", 0.066, 0.2475, 0.0615], ["Sr", 0.7027, 0.3406, 0.2675], ["Sr", 0.8307, 0.9762, 0.8636], ["Nb", 0.5677, 0.1385, 0.746], ["O", 0.0196, 0.5924, 0.5927], ["Sr", 0.3515, 0.0269, 0.5558], ["O", 0.0094, 0.0579, 0.2843], ["O", 0.9403, 0.1046, 0.5261], ["Sr", 0.3959, 0.3557, 0.8442]]}, "run_times": ["r²SCAN and HSE06 on the channel's crystal in our DFT code (4 atoms): 11 s on 16 vCPUs (Intel Xeon).", "melt and quench of the insulator on the channel with PET-MAD, 10 runs (292 atoms): 1,254 to 6,199 s each on 16 vCPUs (AMD EPYC).", "r²SCAN relaxation of the stack in our DFT code, 10 runs (382 atoms): 748 to 1,547 s each on 16 vCPUs (Intel Xeon).", "melt, quench and vibrations of the glass with PET-MAD, on its energy's gradient, 6 runs (92 atoms): 2,412 to 2,816 s each on 4 vCPUs (AMD EPYC).", "r²SCAN relaxation of the glass in our DFT code, 6 runs (92 atoms): 139 to 816 s each on 16 vCPUs (AMD EPYC, Intel Xeon).", "levels of the glass in our DFT code, once with HSE06 and twice with dielectric-dependent PBE0, 6 runs (92 atoms): 208 to 724 s each on 16 vCPUs (AMD EPYC, Intel Xeon)."]}